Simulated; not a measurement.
{"formula": "Y4Ge3", "space_group": "I-43d", "property": "surface energy and work function", "of": {"face": "(1 1 0)", "terminations": ["Ge, with YGe at 0.77 Å beneath it as cut", "YGe, with 2 Y at 0.80 Å beneath it as cut"]}, "method": {"name": "r²SCAN on a slab", "program": "dft", "known_error": "In our r²SCAN tests, work functions were 0.2 eV too low on average and up to 0.7 (37 faces of 16 crystals), and five elements' mean surface energies within 21% of measurement; compounds' are untested."}, "notes": ["The surface stress is rough: in our test on one face of a metal, it went from 0.8 to 1.9 N/m with the mesh and the thickness.", "The cut breaks 21.7 Y–Ge (2.89 to 3.25 Å) and 7.2 Y–Y (3.47 Å) bonds per nm², for the two new faces together.", "The slab's two sides differ, so its energy and stress are their means, and any pair of numbers is in the order of the terminations.", "The slab is bare and stoichiometric. A learned potential (PET-OMat) chose its cut and starting positions, from which r²SCAN relaxed it, with its middle held. A reconstruction may have been missed, and no other thickness was tried."], "values": {"mean_surface_energy_J_per_m2": 1.45, "work_function_eV": [4.12, 3.36], "mean_tensile_surface_stress_averaged_over_directions_N_per_m": 0.3, "outer_atoms_move_out_from_slab_middle_A": [{"Ge": -0.26}, {"Ge": -0.13, "Y": -0.12}]}, "structure": {"cell": {"a": 8.847}, "sites": [["Y", "16c", 0.0648, 0.0648, 0.0648], ["Ge", "12a", 0.375, 0, 0.25]], "relaxed_in": "r²SCAN", "starting_structure": "a calculated one from the Alexandria database", "slab": {"atoms": 28, "thickness_A": 12.5, "surface_cell": {"a": 7.66, "b": 7.66, "gamma": 109.5}}}, "ground_state": {"method": "r²SCAN", "program": "dft", "energy_above_hull_meV_per_atom": 0, "magnetic_order": "none"}, "notes_on_the_results": {"notes": ["Another cut of this face gives 1.43 J/m², as the mean of its two sides."]}, "run_times": {"this_property": ["The learned potential PET-OMat, first guess at the structure, which DFT may not use (14 atoms): 16 s on 4 vCPUs (Intel Xeon).", "The learned potential PET-OMat, screening and relaxations of candidate slabs, 3 runs (at most 112 atoms): from 60 s (1 face) to 3.7 min (8 faces) on 16 vCPUs (AMD EPYC), summing to 5.9 min.", "r²SCAN relaxation in a fixed cell, 7 runs (cell with vacuum): from 61 s (42 atoms, 15 k-points, 5 steps) to 3.9 min (56 atoms, 15 k-points, 5 steps) on 16 vCPUs (AMD EPYC), summing to 15 min.", "r²SCAN single point, 9 runs: from 59 s (42 atoms, 40 k-points, cell with vacuum) to 4.6 min (56 atoms, 32 k-points, cell with vacuum) on 16 vCPUs, summing to 20 min.", "r²SCAN single point (42 atoms, 40 k-points, cell with vacuum): 6 s on one H100 GPU.", "r²SCAN single point (14 atoms, 735 k-points): 3.2 min on 4 vCPUs (Intel Xeon 6975P-C).", "r²SCAN single point with band energies (42 atoms, 49 k-points, bands at 16 k-points, cell with vacuum): 1.8 min on 16 vCPUs (AMD EPYC).", "Together these used 12 vCPU-hours and 6 s of an H100.", "These runs were for 7 cuts of its faces together."]}}